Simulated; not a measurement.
{"formula": "Zr2Ni", "space_group": "I4/mcm", "property": "the thermal expansion, the Grüneisen parameter, and the volume and bulk modulus when warm", "method": {"name": "quasi-harmonic phonons, starting from the crystal as relaxed in r²SCAN", "program": "The DFT code; the learned potential PET-OMAD; the learned potential PET-MAD; the learned potential PET-OMat", "settings": {"functional": "r2SCAN", "axes": false}, "run_in": "r²SCAN", "by_quantity": ["bulk modulus: r²SCAN, Reuss's bound at 300 K", "Grüneisen parameter: r²SCAN, quasi-harmonic to first order, at 300 K", "heat capacity: r²SCAN, quasi-harmonic to first order, at constant pressure, with the electrons' part, if any, at 300 K", "linear thermal expansion: r²SCAN, quasi-harmonic to first order, at 300 K; a mean over directions", "mean linear thermal expansion: r²SCAN, quasi-harmonic to first order; a mean over directions"], "in_general": "Phonons at a few wavevectors are calculated with the crystal pulled and pushed, after relaxing it in the chosen functional. Grüneisen's relation gives the expansion, at the volume of 0 K. Further anharmonicity and magnetic disorder are left out. For 50 simple crystals at 300 K, PBEsol and r²SCAN were typically 5–10% off measurement, and one time in ten a quarter off (Adachi, 2009; Corruccini and Gniewek, 1961; others). The DFT code gives the forces and stresses. Our own scripts take the compliance and the phonons by finite differences, and sum over the modes. Learned potentials, on structures that they relaxed, usually guide the choice of wavevectors and swelling.", "caveats": ["Learned potentials only chose its wavevectors and screened its stability.", "Here the full approximation takes each frequency as a straight line in the strain. In our test on seven cubic crystals, a fifth to a third of its rise over the first-order value came from that simplification.", "This first-order formula was chosen here over the full quasi-harmonic one because it matched measured expansions better, and this crystal may have been among those compared."]}, "structure": {"cell": {"a": 6.472, "c": 5.245}, "sites": [["Zr", "8h", 0.1644, 0.6644, 0], ["Ni", "4a", 0, 0, 0.25]], "relaxed_in": "r²SCAN", "starting_structure": "a measured one from the Crystallography Open Database"}, "values": {"mean_linear_thermal_expansion_at_300_K_by_r²SCAN_in_10⁻⁶/K": 10.7, "mean_linear_thermal_expansion_from_300_to_1000_K_by_r²SCAN_in_10⁻⁶/K": 11.2, "mean_Grüneisen_parameter_at_300_K_by_r²SCAN": 1.73, "thermal_pressure_coefficient_at_300_K_by_r²SCAN_in_MPa/K": 3.86, "Reuss_bulk_modulus_at_300_K_by_r²SCAN_in_GPa": "117.9 (and 121.8 at 0 K without vibrations)", "heat_capacity_at_constant_pressure_at_300_K_by_r²SCAN_in_J/(K·mol_of_atoms)": 25.0, "volume_at_300_K_with_vibrations_by_r²SCAN_in_Å³_per_atom": "18.5 (and 18.31 without them)", "mean_linear_thermal_expansion_at_300_K_in_the_full_quasi-harmonic_approximation_by_r²SCAN_in_10⁻⁶/K": 11.2, "share_of_the_positive_part_of_the_expansion_at_300_K_that_modes_with_a_negative_Grüneisen_parameter_cancel_by_r²SCAN_in_%": 0}, "notes_on_the_results": {"notes": ["Thermal expansion, quasi-harmonic to first order, in the DFT code with r²SCAN. The phonons are frozen waves at 2 special wavevectors, in supercells of up to 12 atoms, with the crystal pulled and pushed by up to 0.8%. The wavevectors were chosen by the learned potentials PET-OMAD and PET-MAD, which give 12.3 and 8.4 × 10⁻⁶/K for the mean coefficient, on structures that the potentials relaxed and DFT didn't. In our tests such a set typically missed a denser one's mean coefficient by 1%, and one time in ten by 4%.", "At 300 K the mean linear coefficient is 10.7 × 10⁻⁶/K. The mean coefficient is 7.7 at 100 K, 10.1 at 200 K, 10.9 at 400 K, 11.1 at 500 K, 11.3 at 700 K, 11.6 at 1000 K and 11.8 at 1300 K, and averages 11.2 from 300 to 1000 K. The modes and the stiffness are kept as at 0 K, so a real crystal's coefficient usually rises further when hot.", "At 300 K the coefficient is the mean Grüneisen parameter, 1.73, times the heat capacity, 2.23 J/(K cm³), over three times the bulk modulus, 120.5 GPa by Reuss's bound, all at the volume that zero-point motion gives at 0 K. The first two multiply to the thermal pressure coefficient, by which the pressure rises at fixed volume: 3.86 MPa/K. The full quasi-harmonic approximation, which lets the crystal soften as it swells, gives 11.2 × 10⁻⁶/K, which is no surer. Here the full approximation takes each frequency as a straight line in the strain. In our test on seven cubic crystals, a fifth to a third of its rise over the first-order value came from that simplification.", "The lowest third of the modes, at 95 cm⁻¹ on average and with 82% of their kinetic energy on Zr, have a Grüneisen parameter of 1.66, and add 3.4 × 10⁻⁶/K to the mean coefficient. For the middle third (147 cm⁻¹, 77% on Zr) those are 1.49 and 3.0, and for the highest (183 cm⁻¹, 59% on Ni) 2.09 and 4.1. In our test, a finer set of wavevectors typically moved such a parameter by under 0.1, but by up to 0.4, and a frequency by up to 6%. The electrons add 0.2 × 10⁻⁶/K to the mean coefficient. No mode at these wavevectors has a negative Grüneisen parameter.", "Zero-point motion changes the static crystal's volume by +0.34%, and warming to 300 K by a further +0.70%, which makes 18.50 Å³ per atom. That takes the bulk modulus from the static crystal's 121.8 GPa to 117.9. The heat capacity at 300 K is 24.6 J/(K·mol of atoms) at constant volume, and 25.0 at constant pressure. Of each, 0.7 is the electrons'.", "The calculated modes' frequencies follow, in cm⁻¹ at the volume of 0 K, with each one's Grüneisen parameter under an even pressure in brackets. At q = (1/2, 1/2, 0), which stands for 50.0% of the zone: 50 (3.40), 73 (1.61), 84 (1.63), 85 (1.00), 129 (2.00), 133 (1.74), 136 (1.28), 138 (1.33), 150 (0.77), 150 (1.29), 151 (2.35), 152 (2.02), 163 (1.61), 174 (1.28), 176 (1.64), 192 (2.17), 195 (2.39), 207 (2.74). At q = (1/2, 0, 1/2), which stands for 50.0% of the zone: 2 × 82 (1.69), 2 × 90 (1.58), 2 × 122 (1.01), 2 × 133 (0.93), 2 × 153 (1.75), 2 × 156 (1.76), 2 × 173 (2.21), 2 × 183 (2.20), 2 × 190 (2.24). Here q is in the reciprocal axes of the conventional cell.", "In DFT the crystal is stable at the wavevectors that were calculated, near the volume that zero-point motion gives it, and hasn't been tested elsewhere. The electrons are smeared by 0.25 eV, which can hide an instability that comes from states near the Fermi level. The crystal is stable throughout the zone in the learned potentials PET-OMAD, PET-MAD and PET-OMat, on structures that the potentials relaxed and DFT didn't. Left out are defects, melting and other changes of phase, and any anharmonicity beyond the modes' shift with strain."], "on_the_method": {"caveats": ["The wavevectors were chosen by the learned potentials PET-OMAD and PET-MAD, which give 12.3 and 8.4 × 10⁻⁶/K for the mean coefficient, on structures that the potentials relaxed and DFT didn't. In our tests such a set typically missed a denser one's mean coefficient by 1%, and one time in ten by 4%.", "For the middle third (147 cm⁻¹, 77% on Zr) those are 1.49 and 3.0, and for the highest (183 cm⁻¹, 59% on Ni) 2.09 and 4.1. In our test, a finer set of wavevectors typically moved such a parameter by under 0.1, but by up to 0.4, and a frequency by up to 6%."]}}, "run_times": {"this_calculation": ["The learned potential PET-OMAD, relaxation, and quasi-harmonic phonons in supercells (6-atom unit cell): 33 s on 4 vCPUs (AMD EPYC).", "The learned potential PET-MAD, relaxation, and quasi-harmonic phonons in supercells (6-atom unit cell): 54 s on 4 vCPUs (AMD EPYC).", "The learned potential PET-OMat, relaxation, and quasi-harmonic phonons in supercells (6-atom unit cell): 34 s on 4 vCPUs (AMD EPYC).", "r²SCAN single point, 10 runs (6 atoms, 768 k-points): 13 to 25 s each on 4 vCPUs (AMD EPYC), summing to 2.8 min.", "r²SCAN single point, 16 runs (12 atoms): from 16 s (144 k-points) to 50 s (140 k-points) on 16 vCPUs, summing to 8.1 min.", "Together these used 2.5 vCPU-hours."]}}